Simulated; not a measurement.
{"series": "CH3CH(CH3)C(CH3)CH3* → CH3C(CH3)C(CH3)CH3* + H*, on the clean faces of conductors", "what_changes": "the face", "about": "These values are gathered from the members' own records, and the series may have further members that aren't given here. A pair of members is compared in the methods that have both. The methods disagree on it if two put it in opposite orders, each by more than any stated margin, and it's otherwise too close to tell if one is within that margin. Signs are counted likewise. A percentage is null where the mean size is within the margin. Agreement between methods doesn't show that they're right.", "quantities": [{"quantity": "the reaction's energy, in eV", "methods_and_checks": ["Plane-wave PAW DFT. rev-vdW-DF2 made the structures and vibrations, from starts that learned potentials proposed, and r²SCAN+rVV10, optB88-vdW and RPBE are single points on those structures. optB88-vdW is close kin to rev-vdW-DF2, so their agreement shows little, and RPBE has no dispersion, so it binds large fragments too weakly. A star marks what is adsorbed. Each fragment is alone in its cell on a clean face, where a film that grows is crowded and rough. Energies are electronic, with no zero-point energy unless they say so. Against 9 binding energies of H, O and small molecules on Ru, Rh and Ir, derived from measurements, the mean absolute error was 0.33 eV (29% of the mean size) in rev-vdW-DF2, 0.49 (43%) in r²SCAN+rVV10, 0.33 (29%) in optB88-vdW and 0.29 (25%) in RPBE. In rev-vdW-DF2, all of them were too strong. RPBE's error is mostly that of NH₃ and two alkanes, which it binds too weakly or not at all. In rev-vdW-DF2, 7 differences between them of over 0.2 eV (0.61 on average) were 25% off, and 100% had the right sign. So rev-vdW-DF2 missed our pass mark (0.2 eV and 25%, with differences under 50% off and 85% right in sign). Trends between faces are barely tested. No measured case had a halogen, a precursor or a large ligand, or was on Mo or a compound."], "members": [{"member": "CsCl-type RuSi(110)", "rev-vdW-DF2": 0.0, "r²SCAN+rVV10": -0.01, "optB88-vdW": 0.17}, {"member": "Ru(0001)", "rev-vdW-DF2": -0.49, "r²SCAN+rVV10": -0.6, "optB88-vdW": -0.41, "RPBE": -0.29}, {"member": "Ru(10-11)", "rev-vdW-DF2": -0.64, "r²SCAN+rVV10": -0.74, "optB88-vdW": -0.6, "RPBE": -0.49}, {"member": "Ru(10-15)", "rev-vdW-DF2": -0.72, "r²SCAN+rVV10": -0.79, "optB88-vdW": -0.71, "RPBE": -0.62}, {"member": "RuAl(100)", "rev-vdW-DF2": 0.47, "r²SCAN+rVV10": 0.76, "optB88-vdW": 0.38, "RPBE": 0.57}, {"member": "RuAl(110)", "rev-vdW-DF2": -0.63, "r²SCAN+rVV10": -0.65, "optB88-vdW": -0.61, "RPBE": -0.51}]}, {"quantity": "the barrier, as the rise from the reactants to the highest of them, the top and the products, in eV", "methods_and_checks": ["Plane-wave PAW DFT. rev-vdW-DF2 made the structures and vibrations, from starts that learned potentials proposed, and r²SCAN+rVV10, optB88-vdW and RPBE are single points on those structures. optB88-vdW is close kin to rev-vdW-DF2, so their agreement shows little, and RPBE has no dispersion, so it binds large fragments too weakly. A star marks what is adsorbed. Each fragment is alone in its cell on a clean face, where a film that grows is crowded and rough. Energies are electronic, with no zero-point energy unless they say so. Against 15 barriers of small molecules on Ru, Rh, Ir and NiAl, derived from measurements (three are those of functionals that match molecular beams, one of them RPBE), the mean absolute error was 0.41 eV (46% of the mean size) in rev-vdW-DF2, 0.50 (55%) in r²SCAN+rVV10, 0.35 (39%) in optB88-vdW and 0.16 (18%) in RPBE. On average rev-vdW-DF2 put the 7 from the gas 0.56 eV (77%) too low, the 5 splittings on the surface 0.29 eV (31%) too low and the 3 recombinations 0.28 eV (22%) too high. In rev-vdW-DF2, 29 differences between them of over 0.2 eV (0.87 on average) were 58% off, and 86% had the right sign. So rev-vdW-DF2 missed our pass mark (0.2 eV and 25%, with differences under 50% off and 85% right in sign). RPBE met it. Trends between faces are barely tested. No measured case had a halogen, a precursor or a large ligand, or was on Mo or a silicide."], "members": [{"member": "CsCl-type RuSi(110)", "rev-vdW-DF2": 0.32, "r²SCAN+rVV10": 0.38, "optB88-vdW": 0.44}, {"member": "Ru(0001)", "note": "On the lowest proposed path DFT found no saddle, and its start relaxed straight to the products.", "optB88-vdW": 0.26}, {"member": "Ru(10-11)", "rev-vdW-DF2": 0.01, "r²SCAN+rVV10": 0.01, "optB88-vdW": 0.02, "RPBE": 0.03}, {"member": "Ru(10-15)", "rev-vdW-DF2": 0.04, "r²SCAN+rVV10": 0.04, "optB88-vdW": 0.06, "RPBE": 0.07}, {"member": "RuAl(100)", "rev-vdW-DF2": 1.01, "r²SCAN+rVV10": 1.1, "optB88-vdW": 0.98, "RPBE": 1.01}, {"member": "RuAl(110)", "rev-vdW-DF2": 0.01, "r²SCAN+rVV10": 0.01, "optB88-vdW": 0.02, "RPBE": 0.03}]}]}